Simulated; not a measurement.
{"formula": "Sr2Ag3InSb4", "space_group": "P-4m2", "property": "relaxed structure and formation energy", "method": {"name": "r²SCAN+rVV10", "program": "dft"}, "notes": ["A learned potential took the relaxation's first steps, and DFT finished it. No distortion of lower symmetry was looked for, except any that an order of spins or orbitals brings, so the crystal may be unstable against one.", "The values with spin–orbit coupling rest on a further run, with no atom moved. All the others leave it out.", "The hull is built from a list of measured and predicted phases of these elements, in the same method. Most of those were relaxed by a learned potential and then loosely by DFT, which in a few left the potential's cell as it was.", "In our tests the cohesive energies of 22 transition metals missed by 0.4 eV per atom on average, and a compound carries its elements' errors in proportion.", "The states at the Fermi level are averaged over about 0.1 eV.", "A label such as Ag1 counts that element's sites, in the structure's order.", "The formation energy is relative to fcc Sr (ferromagnetic in r²SCAN+rVV10, unlike the real metal; the moments lower that metal by about 8 meV per Sr atom), fcc Ag, fcc In and rhombohedral Sb.", "Our list of phases has no other structure of this formula, so none was compared."], "structure": {"cell": {"a": 4.897, "c": 11.38}, "sites": [["Sr", "2g", 0, 0.5, 0.2676], ["Ag", "1a", 0, 0, 0], ["Ag", "2g", 0, 0.5, 0.6264], ["In", "1b", 0.5, 0.5, 0], ["Sb", "1c", 0.5, 0.5, 0.5], ["Sb", "1d", 0, 0, 0.5], ["Sb", "2g", 0, 0.5, 0.8621]], "relaxed_in": "r²SCAN+rVV10", "before_relaxation": {"source": "a calculated one from the Alexandria database", "space_group": "P-4m2", "cell": {"a": 4.941, "c": 11.603}, "sites": [["Sr", "2g", 0, 0.5, 0.2687], ["Ag", "1a", 0, 0, 0], ["Ag", "2g", 0, 0.5, 0.6276], ["In", "1b", 0.5, 0.5, 0], ["Sb", "1c", 0.5, 0.5, 0.5], ["Sb", "1d", 0, 0, 0.5], ["Sb", "2g", 0, 0.5, 0.8618]]}}, "values": {"formation_energy_eV_per_atom": -0.444, "energy_above_hull_meV_per_atom": 118, "cohesive_energy_eV_per_atom": 3.17, "band_gap_eV": 0.0, "states_at_fermi_level_per_eV_per_atom": 0.2, "unenhanced_sommerfeld_coefficient_mJ_per_K2_per_mol_of_atoms": 0.47, "density_g_per_cm3": 6.7, "volume_Å3_per_atom": 27.29, "magnetic_order": "none", "formation_energy_with_spin_orbit_eV_per_atom": -0.443, "band_gap_with_spin_orbit_eV": 0.0, "states_at_fermi_level_with_spin_orbit_per_eV_per_atom": 0.2, "dimensions_of_bonding": 3, "is_polar": false, "nearest_neighbours_Å": {"Ag–Sb": 2.68, "In–Sb": 2.91, "Sr–Sb": 3.6}, "neighbours": {"Sr": "8 Sb (4 at 3.60 and 4 at 3.76 Å), 6 Ag (4 at 3.67 and 2 at 3.91 Å) and 2 In at 3.91 Å", "Ag1": "4 Sb at 2.91 Å, 4 In at 3.46 Å and 4 Sr at 3.91 Å", "Ag2": "5 Sb (1 at 2.68 and 4 at 2.84 Å) and 4 Sr at 3.67 Å", "In": "4 Sb at 2.91 Å, 4 Ag at 3.46 Å and 4 Sr at 3.91 Å", "Sb1 and Sb2": "4 Ag at 2.84 Å, 4 Sb at 3.46 Å and 4 Sr at 3.60 Å [distorted cuboctahedron]", "Sb3": "3 Ag (1 at 2.68 and 2 at 2.91 Å), 2 In at 2.91 Å and 4 Sr at 3.76 Å"}, "lowest_mixture_of_other_formulas": [{"formula": "SrAgSb", "space_group": "P6_3/mmc", "share_of_atoms": 0.6, "formation_energy_eV_per_atom": -0.87, "structure_is_by_analogy": true}, {"formula": "InSb", "space_group": "F-43m", "share_of_atoms": 0.2, "formation_energy_eV_per_atom": -0.201, "structure_is_from": "the Materials Project"}, {"formula": "Ag", "share_of_atoms": 0.1}, {"formula": "Sb", "share_of_atoms": 0.1}], "energy_above_that_mixture_meV_per_atom": 118}, "notes_on_the_results": {"notes": ["No lower state came from starting with parallel spins."], "on_the_method": {"known_error": "On compounds with a large volume per atom in our tests, it missed measured formation enthalpies by 0.06 eV per atom and volumes by 1.7% on average. Its competing phases and elements may have used any of our builds. Put on one zero, their energies agreed within 0.13 meV per atom in nine of ten, but about one magnetic run in fifty ended in another state."}}, "run_times": {"relaxation_and_ground_state": ["The learned potential PET-MAD, first guess at the structure, which DFT may not use (10 atoms): 18 s on 4 vCPUs (AMD EPYC).", "r²SCAN+rVV10 single point, 5 runs (10 atoms): from 20 s (32 k-points, spin-polarised) to 63 s (294 k-points) on 4 vCPUs (Intel Xeon), summing to 3.3 min.", "r²SCAN+rVV10 relaxation (10 atoms, 128 k-points, 6 steps): 16 s on 16 vCPUs (Intel Xeon).", "r²SCAN+rVV10 single point with band energies (10 atoms, 192 k-points, bands at 104 k-points): 16 s on 16 vCPUs (Intel Xeon).", "r²SCAN+rVV10 single point with density of states (10 atoms, 72 k-points, 576-point k-mesh for the density of states): 15 s on 16 vCPUs (Intel Xeon).", "r²SCAN+rVV10+SOC single point with density of states (10 atoms, 72 k-points, 576-point k-mesh for the density of states): 49 s on 16 vCPUs (Intel Xeon).", "Together these used 40 vCPU-minutes."]}}